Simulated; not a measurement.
{"formula": "Ti3V2W(PO4)6", "space_group": "R3", "property": "orbital make-up of the electronic states", "method": {"name": "r²SCAN+U (U = 1.4 eV on Ti, 1 eV on V and 3 eV on W), with Löwdin's projections of the states", "program": "our DFT code", "known_error": "In our tests on eleven compounds of Cr to Ni, VASP's U, which acts on other orbitals than our DFT code's, gave the d states 1 to 9 points more of the valence edge, in one made the lowest empty state another band's, and moved the d states' centre up by up to 0.4 eV and the anion's p down by up to 0.6 in the five where those were compared, while another choice of orbitals often changes a share by 10 to 60% of itself."}, "notes": ["Our DFT code projects the states on free atoms' orbitals, made orthogonal by Löwdin's method, and our own script averages over energy, so counts and shares are approximate.", "A shell's centre is the mean energy of the middle 80% of its filled states, over all its element's atoms, and its marks are the means around their 10% and 90% points. Its count includes its share of the bonds, so a formally empty shell has one too.", "What a shell has below the lowest energy that is counted, as in the 2s bands of N, O and F, is left out, so its count can be short.", "Energies are from the valence-band top, and states are counted down to −12 eV. A shell may have gaps between its marks, so its centre is a mean and needn't be a level. Weight in a distant band can pull a mark far out, and the centre too.", "The U lowers the filled states of the shell that it acts on and raises the empty ones, so these figures depend on its size.", "The shares of the highest filled and the lowest empty state are means over any states that are degenerate with them. Those within 0.3 eV can differ, since a flatter band nearby can outweigh that state.", "The rest of the states lies in shells that aren't named, such as most elements' outer s, or in no orbital, as between the atoms. Most metals' empty p shells aren't projected on, so their neighbours' counts and shares take in part of that weight.", "These states are calculated without spin–orbit coupling, which would split W 5d.", "The remaining notes are on the crystal's structure and ground state.", "The gap in r²SCAN+U may be too narrow, but a U on Mo or W can also open a gap in a crystal that is really a metal.", "The magnetic orders were compared without spin–orbit coupling, which is strong on W, and can change which is lowest.", "r²SCAN+U can choose the wrong magnetic order, or give one to a crystal that really has none."], "caution": "The crystal's structure or ground state is in some doubt; see the notes after the results.", "structure": {"cell": {"a": 8.655, "c": 20.748}, "sites": [["Ti", "3a", 0, 0, 0], ["Ti", "3a", 0, 0, 0.2114], ["Ti", "3a", 0, 0, 0.5043], ["V", "3a", 0, 0, 0.3569], ["V", "3a", 0, 0, 0.8604], ["W", "3a", 0, 0, 0.7202], ["P", "9b", 0.0074, 0.7104, 0.1074], ["P", "9b", 0.0389, 0.3685, 0.2753], ["O", "9b", 0.0086, 0.1758, 0.2774], ["O", "9b", 0.0254, 0.8278, 0.1656], ["O", "9b", 0.0218, 0.8266, 0.7876], ["O", "9b", 0.1308, 0.4543, 0.3373], ["O", "9b", 0.1313, 0.6675, 0.7121], ["O", "9b", 0.1527, 0.4742, 0.2167], ["O", "9b", 0.1654, 0.4771, 0.5995], ["O", "9b", 0.1713, 0.6835, 0.1027]], "relaxed_in": "r²SCAN+U (U = 1.4 eV on Ti, 1 eV on V and 3 eV on W)", "starting_structure": "a calculated one from the Materials Project"}, "values": {"filled_shells": {"Ti 3d": {"electrons_per_atom": 2.0, "centre_eV": -5.48, "lower_mark_eV": -9.3, "upper_mark_eV": -0.3}, "V 3d": {"electrons_per_atom": 3.4, "centre_eV": -1.02, "lower_mark_eV": -5.7, "upper_mark_eV": -0.2}, "W 5d": {"electrons_per_atom": 3.9, "centre_eV": -2.99, "lower_mark_eV": -8.4, "upper_mark_eV": -0.3}, "P 3p": {"electrons_per_atom": 1.0, "centre_eV": -7.69, "lower_mark_eV": -8.8, "upper_mark_eV": -4.9}, "O 2p": {"electrons_per_atom": 5.0, "centre_eV": -5.45, "lower_mark_eV": -9.0, "upper_mark_eV": -3.1}}, "shares_within_0.3_eV_of_the_valence_band_top_percent": {"V 3d": 38, "W 5d": 24, "Ti 3d": 18, "O 2p": 16, "P 3p": 1, "the rest": 2}, "shares_within_0.3_eV_of_the_conduction_band_bottom_percent": {"Ti 3d": 81, "O 2p": 13, "P 3p": 2, "V 3d": 1, "the rest": 4}, "shares_of_the_highest_filled_state_percent": {"Ti 3d": 81, "O 2p": 11, "W 5d": 3, "P 3p": 1, "V 3d": 1, "the rest": 4}, "shares_of_the_lowest_empty_state_percent": {"Ti 3d": 82, "O 2p": 11, "P 3p": 1, "W 5d": 1, "V 3d": 1, "the rest": 4}, "other_spins_edge_below_the_valence_band_top_eV": 0.18, "other_spins_edge_above_the_conduction_band_bottom_eV": 0.06, "top_and_bottom_have_opposite_spins": false}, "ground_state": {"method": "r²SCAN+U", "program": "our DFT code", "energy_above_hull_meV_per_atom": 27, "magnetic_order": "ferrimagnetic", "kind_of_order_is_decided_in_this_method": false}, "notes_on_the_results": {"notes": ["The remaining notes are on the crystal's structure and ground state.", "The lowest calculated mixture of competing phases rests on the fitted energy of W, with which that metal's compounds are usually off by 0.1 eV for each of its atoms, and seldom by over 0.3. Alloys and other metal-rich compounds of W are left out in r²SCAN+U, and one of them might lower the mixture.", "The magnetic order is undecided, since the lowest states are too close to rank with confidence.", "The electrons with a U may settle in several states, and this is the lowest that a search found in this cell."]}, "run_times": {"this_property": ["Our DFT code, r²SCAN+U single point with density of states (36 atoms, 4×4×4 k-mesh, 8×8×8 k-mesh for the density of states, spin-polarised): 4.1 min on 16 vCPUs (AMD EPYC)."]}}